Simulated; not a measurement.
{"formula": "C14H15Cl2NS", "space_group": "P-1", "property": "band gap under pressure", "method": {"name": "r²SCAN+rVV10, from cells of slightly less and more volume with the shape and atoms relaxed, at 0 K", "program": "dft", "known_error": "In our tests of r²SCAN on nine mostly stiff crystals without moments, the gap's dE/d ln V was on average 1.0 eV from the measured one and its dE/dP 7 meV per GPa, though a soft crystal's error per GPa can be many times that."}, "notes": ["Its molecules, chains or layers are only weakly bound to one another, so the modulus, and any slope per GPa, is rough.", "The remaining notes are on the crystal's structure and ground state.", "In a crystal of molecules, the gap in r²SCAN+rVV10 was typically 35 to 45% narrower than by G₀W₀ in our tests."], "caution": "Some of these results are doubtful; see the notes after them.", "values": {"gap_slope_with_pressure_meV_per_GPa": 14.5, "gap_slope_with_log_volume_eV": -0.17, "least_direct_gap_slope_with_log_volume_eV": -0.34, "hydrostatic_bulk_modulus_GPa": 11.4}, "structure": {"cell": {"a": 7.103, "b": 9.616, "c": 10.624, "alpha": 80.91, "beta": 77.07, "gamma": 74.45}, "sites": [["C", "2i", 0.0241, 0.0515, 0.2824], ["C", "2i", 0.0428, 0.8359, 0.6376], ["C", "2i", 0.0881, 0.1812, 0.4362], ["C", "2i", 0.132, 0.5069, 0.681], ["C", "2i", 0.2139, 0.9605, 0.2733], ["C", "2i", 0.201, 0.3498, 0.7356], ["C", "2i", 0.2237, 0.6091, 0.85], ["C", "2i", 0.241, 0.3434, 0.8687], ["C", "2i", 0.2476, 0.7376, 0.6244], ["C", "2i", 0.2515, 0.461, 0.9224], ["C", "2i", 0.2795, 0.093, 0.4268], ["C", "2i", 0.2995, 0.4257, 0.048], ["C", "2i", 0.3281, 0.2805, 0.0874], ["C", "2i", 0.3423, 0.9833, 0.3449], ["H", "2i", -0.0215, 0.5539, 0.7249], ["H", "2i", 0.0362, 0.2649, 0.5021], ["H", "2i", 0.0735, 0.6768, 0.8776], ["H", "2i", 0.0851, 0.2947, 0.7352], ["H", "2i", 0.1467, 0.5148, 0.576], ["H", "2i", 0.2598, 0.8725, 0.2124], ["H", "2i", 0.2996, 0.7084, 0.525], ["H", "2i", 0.3117, 0.5034, 0.1077], ["H", "2i", 0.3306, 0.6645, 0.8658], ["H", "2i", 0.3365, 0.298, 0.671], ["H", "2i", 0.3527, 0.7876, 0.6501], ["H", "2i", 0.362, 0.2235, 0.1788], ["H", "2i", 0.3784, 0.1103, 0.4838], ["H", "2i", 0.4119, 0.5368, 0.6836], ["H", "2i", 0.4919, 0.9147, 0.3356], ["N", "2i", 0.2601, 0.5952, 0.7082], ["S", "2i", 0.2953, 0.1873, 0.9719], ["Cl", "2i", 0.1317, 0.9805, 0.8094], ["Cl", "2i", 0.3079, 0.5603, 0.3427]], "relaxed_in": "r²SCAN+rVV10", "starting_structure": "a measured one from the Crystallography Open Database"}, "ground_state": {"method": "r²SCAN+rVV10", "program": "dft", "energy_above_hull_meV_per_atom": 169, "band_gap_eV": 3.58, "magnetic_order": "none"}, "notes_on_the_results": {"notes": ["With 2% less and more volume (steps of 0.02 in ln V), and the shape and atoms relaxed, the pressure changes by +0.25 and −0.21 GPa, which is a bulk modulus of 11.4 GPa. Each 1% of volume changes a by 0.26%, b by 0.39% and c by 0.37%, and the angles too.", "The r²SCAN+rVV10 gap changes by +3 meV when squeezed and by −3 meV when stretched, so dE/d ln V is −0.17 eV and dE/dP is 14.5 meV per GPa.", "The least direct gap changes by +6 meV when squeezed and by −7 meV when stretched, so its dE/d ln V is −0.34 eV and its dE/dP is 29.7 meV per GPa.", "A slope of under 1 eV in the volume is within the method's error, so even its sign is unsure.", "The remaining notes are on the crystal's structure and ground state.", "Its volume ends 6% smaller than in the measured structure from which it began. The calculation leaves out thermal and zero-point expansion."]}, "run_times": {"this_property": ["r²SCAN+rVV10 relaxation in a fixed cell, 11 runs (66 atoms, 72 k-points): from 17 s (1 step) to 4.2 min (10 steps) on 16 vCPUs, summing to 24 min.", "r²SCAN+rVV10 single point with band energies, 3 runs (66 atoms, 18 k-points, bands at 67 k-points): 36 to 54 s each on 16 vCPUs (Intel Xeon), summing to 2.4 min.", "Together these used 7.0 vCPU-hours."]}}